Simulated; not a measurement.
{"formula": "SrPdIn3", "space_group": "I4mm", "property": "relaxed structure and formation energy", "method": {"name": "r²SCAN", "program": "dft", "known_error": "On alloys and other crystals with few anions or none in our tests, it missed measured formation enthalpies by 0.05 eV per atom and volumes by 1.5% on average. Its competing phases and elements may have used any of our builds. Put on one zero, their energies agreed within 0.13 meV per atom in nine of ten, but about one magnetic run in fifty ended in another state."}, "notes": ["A learned potential took the relaxation's first steps, and DFT finished it. No distortion of lower symmetry was looked for, except any that an order of spins or orbitals brings, so the crystal may be unstable against one.", "The hull is built from a list of measured and predicted phases of these elements, in the same method. Most of those were relaxed by a learned potential and then loosely by DFT, which in a few left the potential's cell as it was.", "In our tests the cohesive energies of 22 transition metals missed by 0.4 eV per atom on average, and a compound carries its elements' errors in proportion.", "The states at the Fermi level are averaged over about 0.1 eV.", "A label such as In1 counts that element's sites, in the structure's order.", "The formation energy is relative to fcc Sr (ferromagnetic in r²SCAN, unlike the real metal; the moments lower that metal by about 8 meV per Sr atom), fcc Pd (ferromagnetic in r²SCAN, unlike the real metal; the moments lower that metal by about 10 meV per Pd atom) and tetragonal In."], "values": {"formation_energy_eV_per_atom": -0.593, "energy_above_hull_meV_per_atom": 27, "cohesive_energy_eV_per_atom": 3.21, "band_gap_eV": 0.0, "states_at_fermi_level_per_eV_per_atom": 0.43, "unenhanced_sommerfeld_coefficient_mJ_per_K2_per_mol_of_atoms": 1.0, "density_g_per_cm3": 6.95, "volume_Å3_per_atom": 25.73, "magnetic_order": "none", "dimensions_of_bonding": 3, "is_polar": true, "nearest_neighbours_Å": {"Pd–In": 2.64, "Sr–In": 3.51}, "neighbours": {"Sr": "12 In (4 at 3.51, 4 at 3.66 and 4 at 3.91 Å) and 4 Pd at 3.58 Å", "Pd": "5 In (1 at 2.64 and 4 at 2.72 Å) and 4 Sr at 3.58 Å", "In1": "1 Pd at 2.64 Å, 4 In at 3.01 Å and 4 Sr at 3.51 Å", "In2": "2 Pd at 2.72 Å (117° apart), 6 In (2 at 3.01 and 4 at 3.28 Å) and 4 Sr (2 at 3.66 and 2 at 3.91 Å) [distorted cuboctahedron]"}, "lowest_mixture_of_other_formulas": [{"formula": "SrIn2", "space_group": "P6_3/mmc", "share_of_atoms": 0.4, "formation_energy_eV_per_atom": -0.621, "structure_is_from": "the Materials Project"}, {"formula": "Pd2In3", "space_group": "P-3m1", "share_of_atoms": 0.333, "formation_energy_eV_per_atom": -0.556, "structure_is_from": "the Materials Project"}, {"formula": "SrPdIn2", "space_group": "Cmcm", "share_of_atoms": 0.267, "formation_energy_eV_per_atom": -0.697, "structure_is_from": "the Materials Project"}], "energy_above_that_mixture_meV_per_atom": 27}, "structure": {"cell": {"a": 4.643, "c": 11.933}, "sites": [["Sr", "2a", 0, 0, 0], ["Pd", "2a", 0, 0, 0.3814], ["In", "2a", 0, 0, 0.6029], ["In", "4b", 0, 0.5, 0.2631]], "relaxed_in": "r²SCAN", "before_relaxation": {"source": "a calculated one from the Alexandria database", "space_group": "I4mm", "cell": {"a": 4.644, "c": 12.224}, "sites": [["Sr", "2a", 0, 0, 0], ["Pd", "2a", 0, 0, 0.3864], ["In", "2a", 0, 0, 0.6045], ["In", "4b", 0, 0.5, 0.2664]]}}, "notes_on_the_results": {"notes": ["Another structure of this formula, one built by analogy with a form of SrPdGa₃, in space group Cmcm, lies 4 meV per atom below the crystal, which counts as a tie, and has nearly the same volume.", "No moments survive from a start with parallel spins."]}, "run_times": {"relaxation_and_ground_state": ["The learned potential PET-MAD, first guess at the structure, which DFT may not use (5 atoms): 17 s on 4 vCPUs (AMD EPYC).", "r²SCAN single point, 4 runs (5 atoms): from 9 s (243 k-points, light settings) to 20 s (864 k-points) on 4 vCPUs (Intel Xeon), summing to 52 s.", "r²SCAN relaxation (5 atoms, 288 k-points, 6 steps): 40 s on 4 vCPUs (Intel Xeon).", "r²SCAN single point with band energies (5 atoms, 400 k-points, bands at 153 k-points): 28 s on 4 vCPUs (Intel Xeon).", "Together these used 9.1 vCPU-minutes."]}}